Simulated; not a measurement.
{"title": "Diffusion of Mg through Re, by vacancies", "series": ["Guests in Re, on the host's site", "Mg in elemental metals, on the host's site"], "method": "Plane-wave PAW DFT in our DFT code, in a neutral periodic cell of the ideal crystal, of fixed size, at 0 K, with no zero-point energy or spin–orbit coupling. The learned potential PET-OMat-S 1.0 proposed starting structures, and gives none of the values. r²SCAN relaxed them with quicker settings: a 2×2×2 k-mesh, a smearing of 0.2 eV, coarser grids, larger cores for a host's late metals, and plane waves that fade out around 390 eV. r²SCAN's energies are single points at those structures, on a 6×6×5 mesh (interpolated from a coarser one) with that cutoff at 450 eV and a search for lower electronic and magnetic states, and are extrapolated from a smearing of 0.1 eV to none. PBEsol, RPBE and optB86b-vdW gave single points on the coarse mesh, with spin only where r²SCAN has moments and with those structures stretched to each one's own lattice, and take r²SCAN's correction for the mesh.", "search": "The potential found 8 forms and tried 29 paths between them. r²SCAN then made 8 relaxations, screened the saddles that could matter by single points, and made 10 climbing-image elastic bands, from bent starts. No saddle's vibrations were calculated. The search allows one vacancy, within 5.0 Å of the guest, and at most one host atom on a wrong site, so it leaves out clusters of vacancies. This is diffusion through the perfect lattice, while in a real film grain boundaries are often much faster.", "definitions": "The migration barrier is the highest saddle of the lowest path found on which the guest can travel without end, over the defect's lowest form. The pair has to travel as a whole, so the vacancy must also get round the guest, or leave it and come back. A binding energy is positive where the two attract. The activation energies are the highest saddle over the lone guest on its site, with and without the cost of making the vacancy, and hold at low temperature while few guests are paired. But where a vacancy costs less than the binding energy, most guests on these sites are paired in equilibrium, so the one with equilibrium vacancies counts from the pair, and equals the migration barrier. Clusters aren't allowed for. A guest that prefers another sort of site has to pay that difference too. A removed host atom joins the host. A relaxation volume is by how much the defect would swell the crystal at a fixed shape (which the bulk modulus also assumes), and directions are on the conventional cell's three axes.", "known_errors": "Against measurements, the main method's activation energies were 7% off on average (0.23 eV, and at worst 32% too low, for Pt in Pt) for self-diffusion in 9 metals, and 6% off on average (0.22 eV, and at worst 17% too high, for Al in Zr) for 14 solutes in Ni, W, Ti and Zr. Differences between guests in one host were off by 0.28 eV, which is 74% of their mean size, and 10 of the 11 over 0.3 eV had the right sign. That misses our mark for the differences. The barrier wasn't checked apart from the other terms. In tests, a final mesh 1.6 times as dense moved 9 barriers by 0.01 eV on average (0.4% of their size, and 0.03 eV at most), and 21 vacancies' formation energies by 0.03 eV on average (1.4% of their size, and 0.13 eV at most). Cells of twice the size moved 14 barriers by 0.09 eV on average (3.0% of their size, and 0.39 eV at most), and 12 vacancies' formation energies by 0.07 eV on average (2.3% of their size, and 0.29 eV at most). VASP in our DFT code's place moved 7 barriers by 0.01 eV on average (0.3% of their size, and 0.02 eV at most), and 4 vacancies' formation energies by 0.01 eV on average (0.3% of their size, and 0.02 eV at most). The search can miss a lower path or form. Of 53 routes that a test searched again, twice as hard and with other potentials, 4 ended with a saddle or a resting form over 0.1 eV lower, and 2 with one that much higher, by up to 23% of the barrier. Binding energies are less sure in proportion. The denser mesh moved 7 of them by 0.03 eV on average (9% of their size, and 0.06 eV at most), and the larger cells moved 10 by 0.04 eV (10%, and 0.14 eV at most).", "host": {"name": "Re", "structure": "hexagonal close-packed", "space_group": "P6_3/mmc (194)", "r²SCAN lattice constants, Å": [2.759, 2.759, 4.46], "r²SCAN bulk modulus, GPa": 387, "supercell": "96 sites, at least 11.04 Å from their images"}, "values": {"migration barrier, eV": {"r²SCAN": 1.71, "PBEsol": 1.76, "RPBE": 1.61, "optB86b-vdW": 1.7}, "vacancy's formation energy, eV": {"r²SCAN": 3.25, "PBEsol": 3.49, "RPBE": 3.13, "optB86b-vdW": 3.33}, "activation energy with equilibrium vacancies, eV": {"r²SCAN": 4.75, "PBEsol": 5.0, "RPBE": 4.51, "optB86b-vdW": 4.81}, "binding energy of the lowest pair, eV": {"r²SCAN": 0.22, "PBEsol": 0.26, "RPBE": 0.23, "optB86b-vdW": 0.23}, "activation energy at a fixed concentration of vacancies, eV": {"r²SCAN": 1.5, "PBEsol": 1.5, "RPBE": 1.39, "optB86b-vdW": 1.47}, "r²SCAN binding energy of a pair 4.78 Å apart, partly with the quicker settings, eV": 0.13, "the path's highest hop that moves the guest": {"in which": "the guest moves 2.44 Å", "its top over the lowest pair, eV": {"r²SCAN": 0.82, "PBEsol": 0.82, "RPBE": 0.77, "optB86b-vdW": 0.8}}, "directions": "That barrier is for travel within the (0 0 1) plane or any equivalent. A vacancy that goes further than 5.0 Å from the guest wasn't tried, and might open more directions at that barrier.", "migration barrier in all three dimensions (an upper bound), eV": {"r²SCAN": 1.85, "PBEsol": 1.92, "RPBE": 1.79, "optB86b-vdW": 1.85}, "agreement": "r²SCAN, PBEsol, RPBE and optB86b-vdW put the migration barrier from 1.61 to 1.76 eV, a spread of 9% of r²SCAN's value."}, "rates": {"about": "Each is log₁₀ of a rate in s⁻¹, as ν exp(−E/kT) with that functional's energy. ν is 2.6 THz, the frequency in a sine-shaped well of the limiting hop's r²SCAN height, length and mass. That leaves out the entropy and the number of equivalent hops, which can add two or more decades, and an error of 0.1 eV is 0.75 decades at 400 °C.", "one pair's passages over the highest saddle": {"100 °C": {"r²SCAN": -10.7, "PBEsol": -11.3, "RPBE": -9.4, "optB86b-vdW": -10.6}, "400 °C": {"r²SCAN": -0.4, "PBEsol": -0.8, "RPBE": 0.3, "optB86b-vdW": -0.3}, "800 °C": {"r²SCAN": 4.4, "PBEsol": 4.2, "RPBE": 4.8, "optB86b-vdW": 4.4}}, "one guest atom's, with equilibrium vacancies": {"100 °C": {"r²SCAN": -51.8, "PBEsol": -55.1, "RPBE": -48.6, "optB86b-vdW": -52.5}, "400 °C": {"r²SCAN": -23.2, "PBEsol": -25.0, "RPBE": -21.4, "optB86b-vdW": -23.6}, "800 °C": {"r²SCAN": -9.9, "PBEsol": -11.0, "RPBE": -8.8, "optB86b-vdW": -10.2}}}, "the lowest form, in r²SCAN": {"form": "The guest is on a site of Re, 0.11 Å from its centre. Empty site: Re (2.7 Å from the guest).", "guest's nearest atoms' distances, Å": {"Re": [2.73, 2.74, 2.74, 2.76, 2.76, 2.77, 2.81, 2.82, 2.82, 2.83, 2.89]}, "guest's Bader charge, e": 1.57, "guest's Bader volume, Å³": 4.9, "guest's moment, μB": 0.0, "relaxation volume, Å³": -2.9, "atoms around the guest (x y z from it, Å)": "Re 1.29 -2.40 0.01; Re 1.31 -0.80 2.27; Re 1.31 -0.80 -2.27; Re -0.11 1.58 -2.26; Re -0.11 1.58 2.26; Re 1.30 2.44 0.00; Re -1.48 -0.80 -2.26; Re -1.48 -0.80 2.26; Re -1.52 -2.38 0.00; Re -1.47 2.42 0.00; Re -2.89 -0.03 0.00"}, "the highest saddle, in r²SCAN": {"on a hop in which": "an atom of Re moves 2.62 Å", "that atom's nearest atoms' distances, Å": {"Re": [2.52, 2.53, 2.53, 2.53, 3.01, 3.01, 3.03, 3.03]}, "guest's nearest atoms' distances, Å": {"Re": [2.74, 2.74, 2.77, 2.77, 2.78, 2.78, 2.83, 2.85, 2.85, 2.86, 2.86, 3.36]}, "guest's Bader charge, e": 1.58, "guest's Bader volume, Å³": 4.9, "guest's moment, μB": 0.0, "relaxation volume, Å³": -1.1, "atoms around the guest (x y z from it, Å)": "Re 2.74 0.00 -0.05; Re 1.37 -2.37 -0.05; Re -0.12 1.75 2.14; Re -1.58 -0.77 2.15; Re -1.47 -2.36 -0.06; Re 1.30 2.45 -0.06; Re 1.32 -0.76 -2.39; Re -1.45 2.45 -0.09; Re -2.85 0.03 -0.09; Re -1.44 -0.77 -2.34; Re -0.05 1.63 -2.34; Re 0.65 -0.37 3.27"}, "path": {"about": "Energies here are r²SCAN's with the quicker settings, over form A, which is the lowest with the final ones. These hops can be repeated without end, and each round advances the guest by 1.38 Å along [0 1 0] on average.", "forms": {"A": {"energy, eV": 0.0, "form": "The guest is on a site of Re, 0.11 Å from its centre. Empty site: Re (2.7 Å from the guest)."}, "B": {"energy, eV": 0.01, "form": "The guest is on a site of Re, 0.02 Å from its centre. Empty site: Re (4.5 Å from the guest)."}, "C": {"energy, eV": 0.03, "form": "The guest is on a site of Re, 0.15 Å from its centre. Empty site: Re (2.6 Å from the guest)."}}, "hops": [{"from": "B", "to": "C", "in which": "an atom of Re moves 2.62 Å", "top, eV": 1.81}, {"from": "C", "to": "C", "in which": "the guest moves 2.44 Å", "top, eV": 0.85}, {"from": "C", "to": "B", "in which": "an atom of Re moves 2.62 Å", "top, eV": 1.81}]}, "run_times": ["r²SCAN relaxation of the perfect supercell, in our DFT code (96 atoms): 49 s on 16 vCPUs (AMD EPYC).", "r²SCAN single points at the full cutoff, on the fine mesh with a search for lower electronic states, and on the coarse mesh, in our DFT code, 2 runs (95 to 96 atoms): 520 to 532 s each on 16 vCPUs (AMD EPYC).", "single points in PBEsol, RPBE, optB86b-vdW, in our DFT code, 2 runs (95 to 96 atoms): 114 to 126 s each on 8 vCPUs (AMD EPYC).", "relaxations of a reference crystal or molecule in each functional, in our DFT code, 4 runs (2 atoms): 7 to 15 s each on 8 vCPUs (AMD EPYC).", "a search for forms and paths with the learned potential PET-OMat-S 1.0, which only proposes structures (95 atoms): 120 s on 8 vCPUs (AMD EPYC).", "a stretch of the search for the lowest path, which is many r²SCAN relaxations and elastic bands, in our DFT code (95 atoms): 148 s on one H100.", "r²SCAN single points at the full cutoff, on the fine mesh with a search for lower electronic states, and on the coarse mesh, in our DFT code, 6 runs (95 to 96 atoms): 32 to 53 s each on one H100.", "single points in PBEsol, RPBE, optB86b-vdW, in our DFT code, 2 runs (95 to 96 atoms): 13 to 30 s each on one H100.", "a search for single sites' forms with the learned potential PET-OMat-S 1.0, which only proposes structures, 2 runs (95 to 96 atoms): 57 to 129 s each on 4 vCPUs (AMD EPYC).", "r²SCAN relaxations of one site, in our DFT code, 2 runs (95 to 96 atoms): 41 to 68 s each on 8 vCPUs (AMD EPYC, AMD EPYC 9755)."]}